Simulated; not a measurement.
{"formula": "Ti4ZnGaC2", "space_group": "P-6m2", "property": "plasma frequency and Fermi velocity", "method": {"name": "r²SCAN", "program": "The DFT code and BoltzTraP2 26.3.1", "known_error": "In our tests on 28 metals, its plasma frequencies missed the measured ones by 13% in the median and were mostly too high, most of all in the magnets Fe and FeSn, at 1.7 and 2.6 times the measured."}, "notes": ["BoltzTraP2 interpolated the bands from 364 irreducible k-points. The sums over the Fermi surface are at 300 K, without spin–orbit coupling. The plasma frequency is Drude's, unscreened. All electrons are taken to have one mean free path λ, which isn't calculated. Correlations that make electrons heavier are left out."], "values": {"plasma_frequency_eV": 4.04, "rms_fermi_velocity_1e5_m_per_s": 4.47, "resistivity_times_mean_free_path_1e-16_ohm_m2": 14.2, "lowest_plasma_frequency_eV": 1.69, "highest_plasma_frequency_eV": 4.8, "resistivity_times_mean_free_path_along_best_axis_1e-16_ohm_m2": 10.3, "resistivity_times_mean_free_path_along_worst_axis_1e-16_ohm_m2": 61.2}, "structure": {"cell": {"a": 3.055, "c": 13.507}, "sites": [["Ti", "2g", 0, 0, 0.3371], ["Ti", "2h", "1/3", "2/3", 0.1669], ["Zn", "1a", 0, 0, 0], ["Ga", "1d", "1/3", "2/3", 0.5], ["C", "2i", "2/3", "1/3", 0.252]], "relaxed_in": "r²SCAN", "starting_structure": "a calculated one from the Open Quantum Materials Database"}, "ground_state": {"method": "r²SCAN", "program": "dft", "energy_above_hull_meV_per_atom": 39, "magnetic_order": "none"}, "notes_on_the_results": {"notes": ["The plasma frequency is 4.80 eV in the ab plane and 1.69 along c, with a root mean square of 4.04. On their own k-mesh, these sums have 0.43 states per eV and atom at the Fermi level.", "The resistivity times λ is 10.3 × 10⁻¹⁶ Ω m² in the ab plane and 61.2 along c, with a harmonic mean of 14.2."]}, "run_times": {"this_property": ["r²SCAN single point with band energies, 2 runs (8 atoms, 507 k-points): 16 s (bands at 81 k-points) and 20 s (bands at 144 k-points) on 4 vCPUs (AMD EPYC).", "r²SCAN single point with band energies, 3 runs (8 atoms, 507 k-points): from 9 s (bands at 364 k-points) to 14 s (bands at 320 k-points) on 16 vCPUs (AMD EPYC), summing to 35 s.", "BoltzTraP2, band interpolation and Boltzmann transport, 3 runs (8 atoms, 5 bands): from 4 s (81 irreducible k-points) to 6 s (364 irreducible k-points) on 4 vCPUs (AMD EPYC), summing to 15 s.", "Together these used 13 vCPU-minutes."]}}